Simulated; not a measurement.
{"formula": "Sr2Ti6O11N2", "space_group": "Cm", "property": "refractive index and optical absorption", "method": {"name": "r²SCAN by independent particles, moved to HSE06's gap, without excitons, local fields, phonons or spin–orbit coupling", "program": "dft", "known_error": "In our tests on 54 crystals with direct gaps over 1.2 eV, it missed the refractive index measured below the gap by 3% on average, while Abbe numbers were about a quarter too high, and absorption near the edge was often only half the measured."}, "notes": ["The onsets share the error of HSE06's gap. In our tests on 25 oxides of early transition metals to which it gave 2 to 4 eV, HSE06 missed the measured gap, mostly an edge of absorption, by 0.4 eV on average, and was usually too wide.", "Coordinates of k are in the reciprocal axes of the conventional cell.", "The remaining notes are on the crystal's structure and ground state.", "The gap in r²SCAN is typically 20 to 30% too narrow, by our tests."], "values": {"refractive_index_at_long_wavelengths": 2.28, "electronic_permittivity": 5.18, "refractive_index_at_589_nm": 2.38, "refractive_index_at_589_nm_by_polarisation": {"at 20° from a": 2.32, "along b": 2.34, "at 11° from c": 2.47}, "birefringence_at_long_wavelengths": 0.123, "birefringence_at_589_nm": 0.15, "abbe_number": 16, "onset_of_direct_absorption_at_1_per_μm_eV": 3.57, "onset_above_band_gap_eV": 0.46, "onset_of_direct_absorption_at_10_per_μm_eV": 3.83, "direct_absorption_at_589_nm_per_μm": 0, "efficiency_of_an_ideal_solar_cell_0.5_μm_thick_by_direct_absorption_percent": 0.9}, "structure": {"cell": {"a": 14.982, "b": 3.824, "c": 9.261, "beta": 99.4}, "sites": [["Sr", "2a", 0, 0, 0], ["Sr", "2a", 0.0927, 0, 0.5422], ["Ti", "2a", 0.3088, 0, 0.0265], ["Ti", "2a", 0.3742, 0, 0.3619], ["Ti", "2a", 0.4179, 0, 0.69], ["Ti", "2a", 0.663, 0, 0.8671], ["Ti", "2a", 0.7057, 0, 0.2225], ["Ti", "2a", 0.7765, 0, 0.5583], ["O", "2a", 0.178, 0, 0.9127], ["O", "2a", 0.2421, 0, 0.2177], ["O", "2a", 0.3761, 0, 0.8826], ["O", "2a", 0.4119, 0, 0.1729], ["O", "2a", 0.4773, 0, 0.5007], ["O", "2a", 0.5388, 0, 0.8021], ["O", "2a", 0.6045, 0, 0.0955], ["O", "2a", 0.6681, 0, 0.4005], ["O", "2a", 0.7801, 0, 0.0332], ["O", "2a", 0.8447, 0, 0.3562], ["O", "2a", 0.9062, 0, 0.6873], ["N", "2a", 0.3072, 0, 0.5422], ["N", "2a", 0.6985, 0, 0.6906]], "relaxed_in": "r²SCAN", "starting_structure": "a calculated one from the Materials Project"}, "ground_state": {"method": "r²SCAN", "program": "dft", "energy_above_hull_meV_per_atom": 41, "magnetic_order": "none"}, "notes_on_the_results": {"notes": ["Every transition is moved up by 0.95 eV, which makes the least direct gap 3.57 eV, as in HSE06. The band gap in HSE06 is 3.11 eV, and without phonons nothing is absorbed between the two.", "The transition across r²SCAN's least direct gap, at the zone-boundary point k = (0.5, 0.5, −0.5), is weak: its Kane energy 2|p|²/m is 0.19 eV, as a mean over polarisations. The first transition at that point whose mean Kane energy is 1 eV or more lies 2.80 eV higher.", "Up to 11 eV, the mean ε₂, smoothed by 0.1 eV, has peaks of 6.6 at 6.0 eV and 5.5 at 8.7 eV.", "Sunlight (AM1.5G) offers 1.3 mA/cm² above the band gap of 3.11 eV, of which a film 500 nm thick on a mirror, with no reflection at its front, absorbs 0.3 by direct transitions. With only the radiative loss of a perfect absorber with that gap, a film's efficiency would be 0.9%. With so indirect a gap a real film also absorbs with a phonon's help, as silicon does, and could be far more efficient."]}, "run_times": {"this_property": ["HSE06 single point with band energies (21 atoms, 36 k-points, bands at 6 k-points): 38 s on 16 vCPUs (AMD EPYC).", "r²SCAN single point with independent-particle optics (21 atoms, 81 k-points, 183 bands, k·p interpolation between the k-points): 2.3 min on 4 vCPUs (AMD EPYC).", "r²SCAN single point with independent-particle optics (21 atoms, 81 k-points, 1 k-point for the optics, 72 empty bands): 60 s on 4 vCPUs (AMD EPYC).", "Together these used 23 vCPU-minutes."]}}